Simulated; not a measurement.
{"formula": "CdZnS2", "space_group": "Pna2_1", "property": "band gap", "method": {"name": "HSE06, without phonons or spin–orbit coupling, but for the values that name the coupling", "program": "dft", "known_error": "In our tests on 150 semiconductors to which it gave 1 to 4 eV, HSE06 missed the measured gap by 0.3 eV on average, and was up to about 1 eV too narrow in ionic ones."}, "structure": {"cell": {"a": 6.866, "b": 7.988, "c": 6.5}, "sites": [["Cd", "4a", 0.0876, 0.1235, 0], ["Zn", "4a", 0.0781, 0.6261, -0.0003], ["S", "4a", 0.0678, 0.6115, 0.6402], ["S", "4a", 0.097, 0.1386, 0.6083]], "relaxed_in": "r²SCAN", "starting_structure": "a calculated one from the Alexandria database"}, "values": {"band_gap_eV": 2.69, "gap_type": "direct", "valence_top_at": "Γ", "conduction_bottom_at": "Γ", "least_direct_gap_eV": 2.69, "band_gap_with_spin_orbit_eV": 2.68}, "ground_state": {"method": "r²SCAN", "program": "dft", "energy_above_hull_meV_per_atom": 6, "band_gap_eV": 2.07, "magnetic_order": "none"}, "notes_on_the_results": {"notes": ["The gap with spin–orbit coupling is HSE06's, less the 0.01 eV that the coupling takes from the gap in r²SCAN on this structure."]}, "run_times": {"this_property": ["HSE06 single point with band energies (16 atoms, 36 k-points, bands at 2 k-points): 38 s on 16 vCPUs (AMD EPYC).", "r²SCAN+SOC single point with band energies (16 atoms, 36 k-points, with a search for the band edges over many further k-points): 70 s on 16 vCPUs (AMD EPYC).", "Together these used 29 vCPU-minutes.", "Of these, the runs added for a study of the band edges with spin–orbit coupling (methods run: r²SCAN+SOC) used 19 vCPU-minutes.", "A calculation may also rest on runs that weren't added for it."]}}